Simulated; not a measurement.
{"formula": "NbVFe", "space_group": "Imma", "property": "optical response and colour of a metal", "method": {"name": "r²SCAN", "program": "dft", "known_error": "In our tests on 21 metals, its reflectance near 633 nm missed the measured one by 4 percentage points in the median, but by 19 to 28 in copper, TiN and AuAl₂, and in an earlier test by 38 in VN."}, "notes": ["The spectrum is that of independent particles, without local fields or spin–orbit coupling. The free electrons' damping isn't calculated, but taken as 0.1 eV. The transitions between bands are smeared by 0.1 eV, and their lifetimes, which would smooth peaks and dips, are left out.", "A reflectance is a flat surface's at normal incidence, and the colour is that of its mirror reflection in daylight. They and ε are means over polarisations. The film is free-standing and has that mean ε, and the sunlight is AM1.5G. The sphere is far smaller than the wavelength, and a value for a range is a mean over photon energy. The dip is the lowest clear local minimum from 390 to 750 nm, and its place is only rough.", "These are the figures of the magnetic order that is given, and can change much with that order. The plasma energy and colour can be far off if the moments are false.", "The lowest plasmon is taken as the first energy at which ε₁ rises through zero with an ε₂ under 2, or under 5 if that zero is sharp. The strongest peak of energy loss can lie far higher. Over 8 eV ε₁ often grazes zero, so the plasmon can be many eV wide, and another zero could have counted. Its energy hasn't been tested against measurement.", "The remaining notes are on the crystal's structure and ground state.", "r²SCAN puts the magnetic metals Cr, Fe and Co too low in energy beside many of their compounds, so one that has been made can seem unstable, most of all where that element is among its competing phases.", "r²SCAN can give a metal moments that are too large, or that the real one lacks, and can choose the wrong order."], "caution": "The crystal's structure or ground state is in some doubt; see the notes after the results.", "structure": {"cell": {"a": 4.965, "b": 4.939, "c": 6.965}, "sites": [["Nb", "4e", 0, 0.25, 0.6257], ["V", "4c", 0.25, 0.25, 0.25], ["Fe", "4a", 0, 0, 0]], "relaxed_in": "r²SCAN", "starting_structure": "a calculated one from the Alexandria database"}, "values": {"unscreened_plasma_energy_of_free_electrons_eV": 3.78, "least_unscreened_plasma_energy_over_polarisations_eV": 3.67, "polarisation_of_plasmon_and_onset": "none, as they are those of the mean ε", "lowest_plasmon_eV": 9.93, "interband_onset_eV": null, "reflectance_percent": {"450 nm": 57, "550 nm": 63, "633 nm": 62, "650 nm": 62}, "permittivity_at_633_nm": {"ε1": 4.6, "ε2": 37}, "dip_in_reflectance": {"wavelength_nm": 410, "reflectance_percent": 55}, "interband_ε2": {"0.5 eV": 53, "0.75 eV": 44, "1 eV": 44, "1.25 eV": 41, "1.5 eV": 36, "2 eV": 37, "3 eV": 21, "5 eV": 12}, "colour_CIELAB": {"L*": 83, "a*": -3, "b*": 4, "C*": 5}, "sunlight_absorbed_by_an_opaque_piece_percent": 39, "daylight_through_a_10_nm_film_percent": 12, "width_of_hyperbolic_range_eV": 0.0, "absorption_of_a_small_sphere_in_water_um2_per_um3": {"400 to 700 nm": 9.8, "700 to 1350 nm": 3.2}, "mean_interband_ε2_from_800_to_2500_nm": 43}, "ground_state": {"method": "r²SCAN", "program": "dft", "energy_above_hull_meV_per_atom": 18, "magnetic_order": "ferrimagnetic", "kind_of_order_is_decided_in_this_method": false}, "notes_on_the_results": {"notes": ["The free electrons' plasma energy is 3.78 eV (3.7 along a, 3.9 along b and 3.7 along c). The mean ε₁ first rises through zero at 0.63 eV, but with an ε₂ of 50 that is too damped to count as a plasmon. The lowest zero that is sharp, or has little loss, is the plasmon at 9.93 eV.", "The mean ε₂ of the transitions between bands is already over 1 at 0.3 eV, the lowest energy that is looked at, so no onset is given. A clear window, in which it stays under 1 just above the plasmon, is looked for only where the plasmon lies under 5 eV.", "The absorption of a small sphere of it in water has no strong, clear peak between 0.5 and 5 eV, but rises to 36 μm² per μm³ by 5 eV. The sphere's plasmon needs ε₁ near −3.5 and a small ε₂.", "From 2.91 eV to 3.16 eV, ε₁ is negative for one polarisation and positive for another, and that is the widest of several such stretches. But to count as hyperbolic it has to be larger in size than ε₂ in both, and no such range is 0.05 eV wide. Within that stretch it comes nearest at 3.03 eV, where ε is 1.1 + 21i along a, −0.75 + 21i along b and −1.1 + 21i along c.", "The remaining notes are on the crystal's structure and ground state.", "Another structure of this formula, one built by analogy with a form of NbVNi, in space group Amm2, lies 12 meV per atom below the crystal.", "The magnetic order is undecided, since the lowest states are too close to rank with confidence."]}, "run_times": {"this_property": ["r²SCAN single point with independent-particle optics (6 atoms, 10×10×10 k-mesh, 102 bands, k·p interpolation between the k-points, spin-polarised): 2.6 min on 4 vCPUs (AMD EPYC)."]}}